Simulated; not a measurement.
{"material": "amorphous Ge₄₄Sb₁₉Se₃₇", "nominal_atomic_percent": {"Ge": 44.0, "Sb": 19.0, "Se": 37.0}, "how_its_cells_were_made": "A learned potential (a NEP) cooled 6 melts of about 100 atoms (starting temperature 1200 K) at 0.7 K/ps, under 0.3 GPa, and another, PET-MAD, annealed them. VASP, in r²SCAN+rVV10 without spin, then relaxed each glass's atoms and volume at 0 K. The melts were cooled under a load, which was chosen to bring six trial glasses near their measured densities. So fast a quench leaves more disorder than a real glass has, and the composition may really crystallise or unmix.", "cell": "Number 3 of 6. One cell's values scatter about the glass's.", "atoms_in_the_cell": {"Ge": 43, "Sb": 18, "Se": 36}, "structure": {"method": "A learned potential's quench, last relaxed in r²SCAN+rVV10 by our DFT code.", "cubic_cell_side_angstrom": 13.733, "positions_angstrom": {"Ge": [[1.74, 8.4, 9.97], [6.11, 8.81, 9.48], [8.04, 7.26, 8.86], [7.54, 9.83, 12.83], [13.63, 9.61, 11.51], [8.73, 9.25, 5.71], [8.83, 3.35, 10.26], [13.68, 0.4, 3.98], [5.96, 4.4, 12.42], [12.24, 3.82, 2.74], [2.48, 1.94, 7.24], [1.45, 5.12, 1.31], [9.55, 7.54, 10.87], [1.45, 9.31, 1.43], [6.52, 13.59, 12.37], [0.58, 4.11, 8.76], [1.01, 10.48, 3.6], [3.97, 1.61, 0.52], [10.05, 12.95, 5.6], [12.69, 9.58, 4.76], [12.77, 7.14, 4.53], [5.52, 6.38, 0.04], [5.9, 2.98, 6.26], [13.12, 6.5, 0.59], [11.17, 0.84, 4.13], [10.49, 10.67, 4.7], [3.69, 7.56, 12.64], [12.38, 4.24, 10.39], [3.24, 10.85, 4.86], [11.75, 5.1, 12.71], [5.85, 7.34, 4.02], [5.77, 2.36, 8.72], [13.03, 0.15, 7.72], [7.5, 3.14, 0.12], [5.21, 10.35, 7.7], [1.5, 6.49, 4.78], [11.49, 8.1, 7.79], [1.37, 12.85, 0.53], [3.59, 5.19, 7.62], [9.44, 2.4, 12.48], [7.57, 12.89, 5.99], [6.66, 10.59, 5.63], [12.2, 0.12, 12.44]], "Sb": [[13.62, 2.56, 6.7], [5.35, 6.97, 6.63], [6.6, 4.76, 9.87], [3.71, 13.47, 5.95], [10.09, 12.05, 0.91], [8.47, 6.93, 4.38], [6.07, 0.84, 4.64], [2.94, 3.21, 9.67], [3.58, 10.05, 13.68], [5.36, 9.91, 3.4], [12.78, 9.17, 0.34], [0.89, 12.54, 9.42], [7.54, 12.85, 8.68], [7.58, 5.13, 6.52], [2.46, 1.42, 3.01], [4.66, 12.89, 8.68], [1.43, 1.07, 11.11], [5.28, 5.2, 2.43]], "Se": [[13.38, 12.23, 2.43], [0.84, 4.29, 3.75], [11.32, 3.04, 0.12], [1.55, 6.74, 11.94], [9.67, 0.07, 12.03], [10.79, 12.99, 7.88], [4.3, 7.38, 10.24], [11.86, 7.48, 10.06], [8.18, 1.66, 8.45], [5.96, 10.5, 11.22], [0.24, 12.65, 5.85], [2.45, 7.22, 2.23], [0.98, 1.58, 0.84], [7.36, 11.81, 0.44], [9.5, 10.14, 2.61], [7.78, 4.3, 2.2], [6.48, 1.12, 0.84], [9.76, 0.55, 2.18], [9.46, 5.85, 12.57], [2.27, 10.55, 11.5], [3.56, 3.63, 5.67], [11.5, 6.24, 2.58], [1.28, 6.09, 7.53], [11.36, 6.24, 6.3], [3.76, 3.73, 12.99], [10.64, 3.13, 4.51], [13.22, 9.54, 7.14], [7.1, 8.09, 0.65], [12.59, 1.74, 10.48], [3.94, 13.61, 12.46], [3.06, 9.57, 7.01], [12.46, 11.79, 10.79], [3.23, 12.76, 2.32], [10.52, 4.26, 8.89], [9.43, 9.4, 8.03], [9.74, 9.71, 11.98]]}}, "density": {"method": "The volume that VASP's r²SCAN+rVV10 gave after the learned potential's quench.", "known_error": "It was about 4% under the measured density in 32 chalcogenide glasses and films.", "g_per_cm3": 5.23}, "thermal_conductivity": {"method": "Calculated by the harmonic theory of Allen and Feldman, in r²SCAN+rVV10 without spin, by our plane-wave PAW DFT code. That relaxed the cell's atoms again at its volume, to 0.003 eV/Å, and found its force constants by perturbation theory, at 300 eV and Γ. They were interpolated to 4×4×4 wavevectors. The long-ranged forces of the Born charges are left out in this cell, where the filled and empty levels at that k-point, which may be a defect's, lie within 0.5 eV, and the levels there are smeared by 0.05 eV. A mode's diffusivity sums its couplings to the others by the heat flux, and we gave that sum's delta function a Gaussian's standard deviation of 0.42 meV, which is four spacings of the lower half of the modes. The modes have Bose–Einstein statistics, and the structure is frozen at every temperature. Anharmonicity, the long free paths of sound waves, any electrons' heat and a film's interfaces are left out.", "known_error": "It usually reads low, and it failed its check on changes. For about 35 chalcogenide glasses and films at room temperature, it gave a median of about 0.75 of the measured value, and 0.6 to 1.15 for eight in ten. Most bulk selenides read about 0.7, as did Ge₂Sb₂Te₅, the best-measured film, while one laboratory's films and two Te-rich glasses mostly read high. It followed the changes among bulk Ge–Ga–Se glasses, but among like tellurides it did worse than assuming none. Other temperatures are unchecked, and many such glasses soften or crystallise below 600 K.", "at_300_k_w_per_m_k": 0.195, "along_x_y_and_z_at_300_k_w_per_m_k": [0.195, 0.202, 0.189], "by_temperature_w_per_m_k": {"100 K": 0.175, "150 K": 0.187, "200 K": 0.191, "250 K": 0.194, "300 K": 0.195, "400 K": 0.197, "500 K": 0.197, "600 K": 0.198}}, "run_times": ["r²SCAN+rVV10 relaxation, perturbation theory and Allen–Feldman sums in our DFT code (97 atoms): 651 s on 16 vCPUs (AMD EPYC)."]}